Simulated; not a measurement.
{"formula": "FeSi", "space_group": "P2_13", "property": "the optical frequencies, with the atoms that move in each", "method": {"name": "lattice dynamics at Γ, starting from the crystal as relaxed in r²SCAN+D3", "program": "our DFT code", "run_in": "r²SCAN+D3", "as_run": ["Our DFT code calculated the vibrations at Γ by perturbation theory in r²SCAN+D3, for the relaxed crystal."], "in_general": "The harmonic frequencies at the zone centre of the primitive cell are calculated in the ground state's own method and magnetic order, for a metal or an insulator. They leave out the longitudinal shift, anharmonicity and the rest of the zone, so they can't show that a crystal is stable. Against 15 or more crystals' measurements, r²SCAN's and HSE06's highest frequency was typically 2 or 3% off, more if soft. Our DFT code gives the force constants, or VASP the forces on displaced atoms, from which our own scripts take them. The scripts impose the crystal's symmetry and the acoustic sum rule, and find the modes."}, "notes": ["Our DFT code calculated the vibrations at Γ by perturbation theory in r²SCAN+D3, for the relaxed crystal."], "structure": {"cell": {"a": 4.383}, "sites": [["Fe", "4a", 0.1128, 0.1128, 0.1128], ["Si", "4a", 0.4086, 0.4086, 0.4086]], "relaxed_in": "r²SCAN+D3", "starting_structure": "a calculated one from the Materials Project"}, "values": {"lowest_optical_vibration_at_Γ_in_cm⁻¹": 237, "highest_vibration_at_Γ_without_the_longitudinal_shift_in_cm⁻¹": 496}, "notes_on_the_results": {"notes": ["Optical vibrations at Γ in cm⁻¹, each with the element that has the largest share of its kinetic energy: 237 (×2, 56% Fe), 267 (98% Fe), 270 (×3, 62% Fe), 322 (×3, 64% Fe), 368 (×2, 56% Si), 371 (×3, 52% Fe), 389 (×3, 62% Si), 429 (98% Si), 496 (×3, 82% Si). In a polar crystal these are the transverse frequencies.", "Each element's frequency in cm⁻¹, if one of its atoms moved in every primitive cell, all in step, with the other atoms held, as a root mean square over sites and directions: Fe 304 and Si 373. The root mean square of all the frequencies at Γ, with the three acoustic ones as zero, is 340 cm⁻¹."]}, "run_times": {"this_calculation": ["Our DFT code, r²SCAN+D3 DFPT Γ-point phonons with their ground state (8 atoms, 432 k-points): 50 s on 16 vCPUs (AMD EPYC)."]}}